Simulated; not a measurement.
{"material": "ZrRuSi on β-Ga₂O₃(100)", "family": "contacts to zinc oxide and gallium oxide", "design": {"semiconductor": "beta-Ga2O3", "face": "(100)", "contact": "ZrRuSi"}, "name": "ZrRuSi on β-Ga₂O₃(100)", "semiconductor": "beta-Ga2O3", "semiconductor_face": "(100)", "contact": "ZrRuSi", "contact_structure": "relaxed from COD 1527597", "contact_space_group": "P-62m", "spin": "none, so any magnetic order is left out", "terminating_element": null, "segregated_element": null, "method": "Periodic cells of alternating semiconductor and contact, each with two interfaces and its own orientation of the contact, which takes the strain. The learned potential PET-MAD chose each cell's endings and arrangement. The DFT code then relaxed all but the semiconductor's middle in r²SCAN (PAW, 480 eV). A barrier joins r²SCAN's Fermi level to the bulk's HSE06 band edges through the electrostatic potential in that middle. It and the interface energy are means of the cell's two interfaces. The interface energy is against the bulk semiconductor and the strained contact, whose strain energy is the learned potential's, at the chemical potentials given, which are in the middle of any range that is left free, and against the pure element for any added atoms. That with no reservoir has each cell at the potentials that favour it least, of those that the two crystals allow. A relaxation has settled once its forces are under 0.12 eV/Å and the next step promises under 0.03 eV, or once they are under 0.35 eV/Å and two steps have gained under 0.03 eV.", "check_against_measurements": {"summary": "This method failed its comparison with measurements on such contacts. Against published electron barriers of 28 contacts on ZnO and β-Ga₂O₃, it was 0.57 eV off (root mean square), and 0.28 eV too low on average. The difference between two contacts was 0.75 eV off, which is worse than the 0.25 eV of predicting none, as it makes barriers vary with the metal far more than measured ones do. Compounds and interface energies are unchecked. That comparison came before the search was made to favour stoichiometric faces, and a rerun of most of its cases was still worse than predicting none. The calculated gaps of ZnO and β-Ga₂O₃ are only 2.50 and 4.19 eV, against a measured 3.35 (as quoted in Allen's thesis, University of Canterbury, 2008) and 4.88 (as quoted by Mock et al., Physical Review B 96, 245205, 2017), so hole barriers are probably too low. So these values are this method's, and aren't known to be a real contact's.", "properties": {}}, "notes": ["every interface is clean and at 0 K; the search lets the outer 3 to 4 Å of each crystal mix, which for a reactive metal can take up most or all of the contact, as that may be only 11 Å thick", "the search is short and can miss the lowest arrangement, and the barriers have no image lowering or band bending", "the k-mesh is shifted to leave out the zone's centre, so states at a band's very edge aren't sampled; a negative barrier means that the Fermi level lies in the band, and its size is rough", "in choosing the cells, any more or less O than a stoichiometric face has was priced at whichever end of the semiconductor's range of chemical potentials favours it least"], "caution": "Some of these results are doubtful; see the notes after them.", "electron_barrier_eV": 0.21, "hole_barrier_eV": 3.98, "hse06_band_gap_eV": 4.19, "interface_energy_J_per_m2": -1.45, "interface_energy_with_no_reservoir_J_per_m2": 1.49, "values_are": "means over the cells", "cells_without_a_result": 0, "barrier_standard_error_eV": 0.3, "barrier_standard_error_is": "from the difference between a cell's two interfaces", "chemical_potentials_against_the_elements_eV": {"Ga": -2.61, "O": -1.74, "Zr": -0.99, "Ru": -0.99, "Si": -0.99}, "cells": [{"contact_face": "(10-10)", "contact_strains_percent": [1.9, -6.5], "area_angstrom2": 70.6, "formula": "Ga68O110Ru18Si18Zr24", "electron_barrier_eV": 0.21, "hole_barrier_eV": 3.98, "interface_energy_J_per_m2": -1.45, "rough_electron_barriers_at_the_semiconductors_upper_and_lower_faces_from_the_field_in_its_middle_eV": [0.51, -0.09], "k_mesh": [4, 4, 1], "largest_force_eV_per_angstrom": 0.061, "relaxation_settled": true, "thickest_mixed_layer_angstrom": 2.2, "contact_atoms": 60, "contact_atoms_over_3.6_angstrom_from_the_semiconductors": 33, "structure_from_the_learned_potential": {"lattice_angstrom": [[3.038, 5.808, 0.0], [-9.115, 5.808, 0.0], [3.516, -3.178, 41.277]], "species": ["Ru", "Ru", "Ru", "Si", "Si", "Si", "Zr", "Zr", "Zr", "Ga", "O", "Ga", "Ga", "O", "Zr", "O", "O", "Zr", "O", "Zr", "O", "O", "Ga", "O", "O", "O", "O", "O", "O", "Ga", "O", "O", "Ga", "Ga", "O", "Ga", "Ga", "Ga", "Ga", "Ga", "O", "O", "O", "O", "O", "O", "O", "O", "Ga", "Ga", "Ga", "Ga", "Ga", "Ga", "Ga", "Ga", "O", "O", "O", "O", "O", "O", "O", "O", "O", "O", "O", "O", "O", "O", "O", "O", "Ga", "Ga", "Ga", "Ga", "Ga", "Ga", "Ga", "Ga", "O", "O", "O", "O", "O", "O", "O", "O", "Ga", "Ga", "Ga", "Ga", "Ga", "Ga", "Ga", "Ga", "O", "O", "O", "O", "O", "O", "O", "O", "O", "O", "O", "O", "O", "O", "O", "O", "Ga", "Ga", "Ga", "Ga", "Ga", "Ga", "Ga", "Ga", "O", "O", "O", "O", "O", "O", "O", "O", "Ga", "Ga", "Ga", "Ga", "Ga", "Ga", "Ga", "Ga", "O", "O", "O", "O", "O", "O", "O", "O", "O", "O", "O", "O", "O", "O", "O", "O", "Ga", "Ga", "Ga", "Ga", "Ga", "Ga", "Ga", "Ga", "O", "O", "O", "O", "O", "O", "O", "O", "Ga", "Ga", "Ga", "Ga", "Ga", "O", "Ga", "O", "O", "O", "Ga", "Ga", "O", "O", "O", "O", "O", "O", "Zr", "O", "O", "O", "Zr", "Zr", "O", "Zr", "Zr", "Zr", "Si", "Si", "Si", "Ru", "Ru", "Ru", "Si", "Si", "Si", "Ru", "Ru", "Ru", "Zr", "Zr", "Zr", "Ru", "Ru", "Ru", "Si", "Si", "Si", "Zr", "Zr", "Zr", "Zr", "Zr", "Zr", "Si", "Si", "Si", "Ru", "Ru", "Ru", "Si", "Si", "Si", "Ru", "Ru", "Ru", "Zr", "Zr", "Zr"], "cartesian_positions_angstrom": [[-6.039, 5.844, -16.773], [0.265, 1.803, -16.622], [-3.136, 4.098, -16.616], [-3.981, 9.489, -16.207], [2.064, 5.476, -16.113], [-1.2, 7.682, -16.139], [-0.499, 5.065, -15.648], [-3.652, 6.756, -15.707], [-6.425, 8.599, -15.586], [-1.88, 2.172, -15.502], [-5.554, 6.844, -14.885], [-3.201, 4.244, -14.198], [0.244, 1.743, -14.118], [-0.314, 5.664, -13.559], [-4.336, 10.171, -13.514], [-3.338, 6.064, -13.501], [-6.121, 9.147, -13.47], [-1.546, 7.255, -13.212], [-8.827, 5.91, -13.178], [1.527, 4.808, -13.099], [-3.081, 8.745, -12.868], [-3.262, 2.975, -12.877], [-5.268, 6.244, -12.807], [0.304, 3.088, -12.873], [-1.6, 7.299, -11.11], [-1.565, 1.588, -11.095], [-4.6, 10.041, -11.111], [1.656, 4.382, -11.039], [-4.653, 7.358, -11.086], [-0.052, 2.832, -10.966], [-1.47, 4.227, -10.989], [-7.55, 7.504, -10.951], [-2.972, 3.046, -10.903], [-3.036, 8.782, -10.87], [-4.555, 4.216, -10.864], [-6.085, 8.712, -10.717], [-7.598, 5.86, -10.087], [-1.505, 5.766, -10.002], [1.537, 5.944, -9.955], [-4.562, 5.816, -9.931], [0.04, 0.047, -9.006], [0.004, 5.868, -8.996], [-6.122, 5.854, -9.002], [-3.016, 5.896, -8.991], [0.002, 2.901, -8.989], [-3.036, 2.855, -8.973], [-3.077, 8.677, -8.961], [-6.058, 8.741, -8.861], [-4.559, 2.907, -7.917], [-1.514, 2.919, -7.906], [1.484, 2.923, -7.869], [-4.537, 8.738, -7.809], [-6.073, 11.553, -7.032], [-6.084, 5.747, -7.033], [-0.003, 5.75, -7.032], [-3.033, 5.733, -7.031], [-4.563, 4.532, -7.074], [-1.517, 4.529, -7.039], [1.514, 4.543, -7.026], [-4.55, 10.345, -6.966], [-1.511, 1.344, -6.919], [-1.521, 7.154, -6.908], [-7.601, 7.154, -6.898], [-4.556, 7.135, -6.897], [-3.036, 5.953, -5.076], [-0.002, 5.959, -5.074], [-6.069, 5.959, -5.07], [-0.006, 0.152, -5.068], [-3.038, 8.578, -4.931], [-3.038, 2.77, -4.931], [-6.076, 8.578, -4.931], [0.0, 2.77, -4.931], [-1.519, 7.369, -4.864], [-1.519, 1.561, -4.864], [-4.557, 7.369, -4.864], [-7.596, 7.369, -4.864], [-3.038, 4.38, -4.054], [0.0, 4.38, -4.054], [-6.076, 4.38, -4.054], [-6.076, 10.188, -4.054], [-1.519, 4.423, -3.02], [1.519, 4.423, -3.02], [-4.557, 4.423, -3.02], [-4.557, 10.231, -3.02], [-1.519, 7.234, -2.931], [-1.519, 1.426, -2.931], [-4.557, 7.234, -2.931], [-7.596, 7.234, -2.931], [0.0, 7.276, -1.897], [0.0, 1.469, -1.897], [-3.038, 7.276, -1.897], [-6.076, 7.276, -1.897], [-1.519, 4.288, -1.087], [1.519, 4.288, -1.087], [-4.557, 4.288, -1.087], [-4.557, 10.096, -1.087], [0.0, 3.079, -1.02], [-6.076, 8.886, -1.02], [-3.038, 3.079, -1.02], [-3.038, 8.886, -1.02], [0.0, 5.69, -0.913], [-6.076, 11.498, -0.913], [-3.038, 5.69, -0.913], [-6.076, 5.69, -0.913], [-1.519, 4.504, 0.913], [1.519, 4.504, 0.913], [-4.557, 4.504, 0.913], [-4.557, 10.312, 0.913], [-1.519, 7.116, 1.02], [-1.519, 1.308, 1.02], [-4.557, 7.116, 1.02], [-7.596, 7.116, 1.02], [0.0, 5.907, 1.087], [0.0, 0.099, 1.087], [-3.038, 5.907, 1.087], [-6.076, 5.907, 1.087], [-1.519, 2.918, 1.897], [1.519, 2.918, 1.897], [-4.557, 2.918, 1.897], [-4.557, 8.726, 1.897], [0.0, 2.961, 2.931], [-6.076, 8.769, 2.931], [-3.038, 2.961, 2.931], [-3.038, 8.769, 2.931], [0.0, 5.772, 3.02], [-6.076, 11.58, 3.02], [-3.038, 5.772, 3.02], [-6.076, 5.772, 3.02], [1.519, 5.814, 4.054], [-7.596, 5.814, 4.054], [-1.519, 5.814, 4.054], [-4.557, 5.814, 4.054], [0.0, 2.826, 4.864], [-6.076, 8.634, 4.864], [-3.038, 2.826, 4.864], [-3.038, 8.634, 4.864], [-7.596, 7.424, 4.931], [-4.557, 7.424, 4.931], [-1.519, 1.616, 4.931], [-1.519, 7.424, 4.931], [1.511, 4.238, 5.073], [-4.553, 10.043, 5.061], [-1.518, 4.236, 5.068], [-4.555, 4.232, 5.064], [-6.078, 8.861, 6.882], [-0.018, 3.063, 6.899], [-3.022, 8.84, 6.912], [-3.03, 3.034, 6.911], [-3.024, 5.658, 6.976], [-6.103, 11.474, 7.003], [-6.063, 5.648, 7.004], [-0.006, 5.676, 7.061], [-4.566, 10.274, 6.999], [-4.535, 4.443, 7.024], [1.501, 4.457, 7.047], [-1.519, 4.454, 7.047], [-6.052, 7.277, 7.833], [-0.053, 1.474, 7.846], [-3.003, 7.247, 7.87], [-0.003, 7.29, 7.938], [-7.611, 7.336, 8.836], [-4.541, 7.208, 8.914], [-4.582, 10.114, 8.913], [-1.511, 1.519, 9.0], [-1.527, 7.27, 8.998], [-4.492, 4.322, 8.985], [1.497, 4.366, 9.033], [-1.539, 4.344, 9.029], [-6.074, 4.23, 9.843], [-6.052, 10.278, 9.99], [-0.03, 4.487, 10.026], [-3.028, 4.316, 10.095], [-7.646, 7.519, 10.689], [-6.053, 8.598, 10.814], [-4.543, 7.361, 10.81], [0.098, 0.274, 10.924], [-6.207, 5.803, 10.869], [-3.047, 8.564, 10.952], [-1.566, 1.405, 10.97], [-1.497, 7.33, 10.975], [-0.025, 5.986, 11.08], [-3.019, 2.767, 11.101], [-3.056, 5.848, 11.181], [0.014, 2.983, 11.193], [-4.843, 6.936, 12.712], [-7.405, 7.547, 12.772], [-6.726, 5.598, 12.813], [-1.248, 1.387, 12.956], [-1.804, 7.28, 12.979], [-4.922, 9.993, 13.242], [0.043, 2.907, 13.437], [-3.181, 5.864, 13.503], [-5.112, 4.565, 13.809], [-5.668, 8.385, 14.046], [-1.609, 8.365, 14.662], [1.426, 6.368, 14.792], [-2.113, 3.432, 15.197], [-8.145, 7.027, 15.4], [-5.313, 5.378, 15.416], [-1.003, 5.536, 15.854], [-3.843, 7.291, 15.833], [1.738, 3.685, 15.821], [-5.178, 9.238, 16.824], [0.86, 5.314, 17.371], [-2.046, 7.348, 17.271], [-5.919, 3.872, 17.22], [-8.987, 5.764, 17.308], [-2.793, 1.891, 17.231], [-6.38, 6.84, 17.344], [-0.301, 2.858, 17.257], [-3.325, 4.812, 17.242], [-4.056, 7.561, 18.718], [-6.917, 9.322, 18.702], [-1.064, 5.68, 18.734], [-5.15, 5.332, 19.204], [-8.171, 7.217, 19.266], [-2.107, 3.403, 19.197], [-4.546, 10.294, 19.563], [1.538, 6.507, 19.701], [-1.523, 8.47, 19.676], [-6.064, 7.411, 20.824], [0.038, 3.625, 20.66], [-3.045, 5.556, 20.72], [-3.624, 8.227, 21.214], [-6.614, 10.131, 21.176], [-0.602, 6.329, 21.176], [-5.567, 4.629, 21.746], [-8.47, 6.482, 21.761], [-2.579, 2.777, 21.657], [-6.695, 6.23, 23.38], [-0.643, 2.438, 23.023], [-3.576, 4.435, 23.138], [-4.408, 6.756, 23.194], [-7.435, 8.72, 23.183], [-1.271, 4.816, 23.124], [-4.865, 9.598, 23.15], [1.24, 5.812, 23.037], [-1.81, 7.73, 23.158]]}, "structure_relaxed_in_r2scan": {"lattice_angstrom": [[3.038, 5.808, 0.0], [-9.115, 5.808, 0.0], [3.48, -3.138, 41.276]], "species": ["Ru", "Ru", "Ru", "Si", "Si", "Si", "Zr", "Zr", "Zr", "Ga", "O", "Ga", "Ga", "O", "Zr", "O", "O", "Zr", "O", "Zr", "O", "O", "Ga", "O", "O", "O", "O", "O", "O", "Ga", "O", "O", "Ga", "Ga", "O", "Ga", "Ga", "Ga", "Ga", "Ga", "O", "O", "O", "O", "O", "O", "O", "O", "Ga", "Ga", "Ga", "Ga", "Ga", "Ga", "Ga", "Ga", "O", "O", "O", "O", "O", "O", "O", "O", "O", "O", "O", "O", "O", "O", "O", "O", "Ga", "Ga", "Ga", "Ga", "Ga", "Ga", "Ga", "Ga", "O", "O", "O", "O", "O", "O", "O", "O", "Ga", "Ga", "Ga", "Ga", "Ga", "Ga", "Ga", "Ga", "O", "O", "O", "O", "O", "O", "O", "O", "O", "O", "O", "O", "O", "O", "O", "O", "Ga", "Ga", "Ga", "Ga", "Ga", "Ga", "Ga", "Ga", "O", "O", "O", "O", "O", "O", "O", "O", "Ga", "Ga", "Ga", "Ga", "Ga", "Ga", "Ga", "Ga", "O", "O", "O", "O", "O", "O", "O", "O", "O", "O", "O", "O", "O", "O", "O", "O", "Ga", "Ga", "Ga", "Ga", "Ga", "Ga", "Ga", "Ga", "O", "O", "O", "O", "O", "O", "O", "O", "Ga", "Ga", "Ga", "Ga", "Ga", "O", "Ga", "O", "O", "O", "Ga", "Ga", "O", "O", "O", "O", "O", "O", "Zr", "O", "O", "O", "Zr", "Zr", "O", "Zr", "Zr", "Zr", "Si", "Si", "Si", "Ru", "Ru", "Ru", "Si", "Si", "Si", "Ru", "Ru", "Ru", "Zr", "Zr", "Zr", "Ru", "Ru", "Ru", "Si", "Si", "Si", "Zr", "Zr", "Zr", "Zr", "Zr", "Zr", "Si", "Si", "Si", "Ru", "Ru", "Ru", "Si", "Si", "Si", "Ru", "Ru", "Ru", "Zr", "Zr", "Zr"], "cartesian_positions_angstrom": [[-5.974, 5.798, -16.751], [0.252, 1.834, -16.617], [-3.005, 4.024, -16.595], [-3.947, 9.46, -16.15], [2.134, 5.473, -16.092], [-1.164, 7.652, -16.112], [-0.443, 4.984, -15.638], [-3.625, 6.71, -15.721], [-6.437, 8.58, -15.564], [-1.943, 1.852, -15.267], [-5.525, 6.847, -14.851], [-3.027, 4.229, -14.188], [0.21, 1.758, -14.086], [-0.423, 5.531, -13.534], [-4.363, 10.158, -13.536], [-3.301, 6.113, -13.529], [-6.136, 9.142, -13.463], [-1.484, 7.277, -13.266], [-8.812, 5.884, -13.119], [1.525, 4.834, -13.081], [-3.072, 8.762, -12.849], [-3.285, 3.055, -12.8], [-5.212, 6.227, -12.938], [0.337, 3.086, -12.793], [-1.563, 7.302, -11.092], [-1.571, 1.591, -11.035], [-4.605, 10.036, -11.045], [1.664, 4.386, -10.988], [-4.633, 7.398, -11.02], [-0.052, 2.831, -10.954], [-1.471, 4.212, -10.893], [-7.546, 7.514, -10.861], [-2.988, 3.045, -10.882], [-3.038, 8.762, -10.889], [-4.566, 4.19, -10.756], [-6.082, 8.72, -10.692], [-7.596, 5.852, -10.066], [-1.508, 5.791, -9.989], [1.539, 5.934, -9.927], [-4.573, 5.834, -9.946], [0.042, 0.052, -8.96], [0.003, 5.863, -8.954], [-6.118, 5.86, -8.964], [-3.027, 5.891, -8.965], [0.003, 2.908, -8.936], [-3.033, 2.853, -8.922], [-3.074, 8.677, -8.927], [-6.06, 8.755, -8.818], [-4.563, 2.918, -7.911], [-1.514, 2.928, -7.889], [1.485, 2.925, -7.851], [-4.531, 8.742, -7.804], [-6.072, 11.548, -7.024], [-6.081, 5.743, -7.03], [-0.004, 5.749, -7.024], [-3.035, 5.735, -7.033], [-4.562, 4.527, -7.013], [-1.52, 4.529, -6.984], [1.513, 4.538, -6.97], [-4.548, 10.342, -6.923], [-1.51, 1.346, -6.879], [-1.524, 7.157, -6.876], [-7.599, 7.151, -6.861], [-4.557, 7.139, -6.863], [-3.038, 5.962, -5.044], [-0.004, 5.968, -5.04], [-6.07, 5.967, -5.037], [-0.006, 0.16, -5.035], [-3.038, 8.578, -4.931], [-3.038, 2.77, -4.931], [-6.076, 8.578, -4.931], [0.0, 2.77, -4.931], [-1.519, 7.369, -4.864], [-1.519, 1.561, -4.864], [-4.557, 7.369, -4.864], [-7.596, 7.369, -4.864], [-3.038, 4.38, -4.054], [0.0, 4.38, -4.054], [-6.076, 4.38, -4.054], [-6.076, 10.188, -4.054], [-1.519, 4.423, -3.02], [1.519, 4.423, -3.02], [-4.557, 4.423, -3.02], [-4.557, 10.231, -3.02], [-1.519, 7.234, -2.931], [-1.519, 1.426, -2.931], [-4.557, 7.234, -2.931], [-7.596, 7.234, -2.931], [0.0, 7.276, -1.897], [0.0, 1.469, -1.897], [-3.038, 7.276, -1.897], [-6.076, 7.276, -1.897], [-1.519, 4.288, -1.087], [1.519, 4.288, -1.087], [-4.557, 4.288, -1.087], [-4.557, 10.096, -1.087], [0.0, 3.079, -1.02], [-6.076, 8.886, -1.02], [-3.038, 3.079, -1.02], [-3.038, 8.886, -1.02], [0.0, 5.69, -0.913], [-6.076, 11.498, -0.913], [-3.038, 5.69, -0.913], [-6.076, 5.69, -0.913], [-1.519, 4.504, 0.913], [1.519, 4.504, 0.913], [-4.557, 4.504, 0.913], [-4.557, 10.312, 0.913], [-1.519, 7.116, 1.02], [-1.519, 1.308, 1.02], [-4.557, 7.116, 1.02], [-7.596, 7.116, 1.02], [0.0, 5.907, 1.087], [0.0, 0.099, 1.087], [-3.038, 5.907, 1.087], [-6.076, 5.907, 1.087], [-1.519, 2.918, 1.897], [1.519, 2.918, 1.897], [-4.557, 2.918, 1.897], [-4.557, 8.726, 1.897], [0.0, 2.961, 2.931], [-6.076, 8.769, 2.931], [-3.038, 2.961, 2.931], [-3.038, 8.769, 2.931], [0.0, 5.772, 3.02], [-6.076, 11.58, 3.02], [-3.038, 5.772, 3.02], [-6.076, 5.772, 3.02], [1.519, 5.814, 4.054], [-7.596, 5.814, 4.054], [-1.519, 5.814, 4.054], [-4.557, 5.814, 4.054], [0.0, 2.826, 4.864], [-6.076, 8.634, 4.864], [-3.038, 2.826, 4.864], [-3.038, 8.634, 4.864], [-7.596, 7.424, 4.931], [-4.557, 7.424, 4.931], [-1.519, 1.616, 4.931], [-1.519, 7.424, 4.931], [1.512, 4.228, 5.037], [-4.556, 10.035, 5.027], [-1.52, 4.227, 5.033], [-4.559, 4.224, 5.028], [-6.078, 8.86, 6.852], [-0.017, 3.058, 6.865], [-3.029, 8.844, 6.873], [-3.036, 3.038, 6.874], [-3.026, 5.666, 6.928], [-6.103, 11.479, 6.944], [-6.067, 5.661, 6.95], [-0.007, 5.68, 6.993], [-4.567, 10.279, 6.993], [-4.538, 4.451, 7.019], [1.5, 4.459, 7.043], [-1.521, 4.457, 7.043], [-6.058, 7.275, 7.835], [-0.054, 1.463, 7.843], [-3.013, 7.247, 7.86], [-0.009, 7.282, 7.921], [-7.613, 7.332, 8.813], [-4.544, 7.209, 8.887], [-4.578, 10.127, 8.883], [-1.521, 1.519, 8.952], [-1.534, 7.275, 8.948], [-4.502, 4.332, 8.947], [1.497, 4.365, 8.986], [-1.534, 4.349, 8.986], [-6.076, 4.241, 9.841], [-6.058, 10.245, 9.976], [-0.025, 4.456, 10.012], [-3.027, 4.327, 10.063], [-7.642, 7.466, 10.7], [-6.051, 8.564, 10.754], [-4.534, 7.338, 10.821], [0.07, 0.261, 10.839], [-6.197, 5.801, 10.867], [-3.042, 8.55, 10.889], [-1.571, 1.393, 10.973], [-1.495, 7.324, 10.968], [-0.04, 5.985, 11.004], [-3.018, 2.763, 11.023], [-3.051, 5.866, 11.12], [0.025, 2.951, 11.139], [-4.804, 6.936, 12.71], [-7.392, 7.501, 12.734], [-6.673, 5.567, 12.847], [-1.276, 1.359, 12.898], [-1.789, 7.323, 12.934], [-4.881, 9.95, 13.118], [0.045, 2.86, 13.424], [-3.119, 5.878, 13.516], [-5.03, 4.557, 13.805], [-5.646, 8.386, 14.024], [-1.543, 8.349, 14.649], [1.395, 6.391, 14.768], [-2.049, 3.435, 15.223], [-8.185, 7.126, 15.394], [-5.252, 5.346, 15.397], [-0.973, 5.575, 15.822], [-3.808, 7.252, 15.802], [1.764, 3.696, 15.792], [-5.129, 9.28, 16.794], [0.852, 5.301, 17.418], [-2.025, 7.331, 17.254], [-5.86, 3.834, 17.198], [-9.009, 5.816, 17.295], [-2.784, 1.909, 17.256], [-6.346, 6.849, 17.281], [-0.292, 2.864, 17.311], [-3.299, 4.803, 17.266], [-4.004, 7.547, 18.716], [-6.865, 9.294, 18.684], [-1.095, 5.687, 18.762], [-5.139, 5.341, 19.189], [-8.134, 7.204, 19.251], [-2.096, 3.402, 19.247], [-4.524, 10.291, 19.536], [1.568, 6.527, 19.743], [-1.519, 8.478, 19.691], [-6.033, 7.422, 20.806], [0.078, 3.631, 20.654], [-3.048, 5.566, 20.739], [-3.608, 8.25, 21.236], [-6.575, 10.136, 21.181], [-0.594, 6.32, 21.185], [-5.562, 4.652, 21.747], [-8.391, 6.432, 21.753], [-2.594, 2.771, 21.681], [-6.649, 6.264, 23.37], [-0.627, 2.379, 23.008], [-3.575, 4.446, 23.178], [-4.381, 6.77, 23.218], [-7.434, 8.739, 23.183], [-1.25, 4.786, 23.139], [-4.841, 9.623, 23.21], [1.235, 5.792, 23.043], [-1.792, 7.721, 23.165]]}}], "notes_on_the_results": {"notes": ["in cell 1 one or more of the contact's atoms have at least four O neighbours, as in their oxide, which the mixed layer's thickness can miss; the barrier is that of this reacted interface", "in cell 1 the two interfaces together hold much more O than the semiconductor's formula gives, as the search could add and remove atoms; a real contact with less O to draw on could have another barrier", "at electron barriers under 0.31 eV the Fermi level is inside r²SCAN's own conduction band, whose electrons may hold the barrier up", "in its cell the two crystals have mixed, so the interface isn't abrupt: the barrier there is that of the mixed layer found, and not of the contact's own crystal and face, and the interface energy includes the heat of that reaction, as far as this thin cell and short search let it go", "the search could add or remove atoms at the chemical potentials given, as if from a reservoir, and the interface energy includes what that gained; had the two crystals been their only source, with pure elements left over, the same cells would give 1.49 J/m², or less if those elements reacted in turn", "the valence edge is the highest level on the k-mesh, without spin–orbit coupling, so the gap and the hole barrier may be a little over this method's converged values"]}, "run_times": ["structure search with the learned potential PET-MAD (238 atoms): 1,738 s on 16 vCPUs (AMD EPYC).", "r²SCAN relaxation (238 atoms): 491 s on 16 vCPUs (AMD EPYC).", "r²SCAN single point (238 atoms): 1,416 s on 60 vCPUs (Intel Xeon)."]}